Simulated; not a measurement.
{"formula": "Ru6CuP4", "space_group": "P-6m2", "property": "plasma frequency and Fermi velocity", "method": {"name": "r²SCAN", "program": "The DFT code and BoltzTraP2 26.3.1", "known_error": "In our tests on 28 metals, its plasma frequencies missed the measured ones by 13% in the median and were mostly too high, most of all in the magnets Fe and FeSn, at 1.7 and 2.6 times the measured."}, "notes": ["BoltzTraP2 interpolated the bands from 294 irreducible k-points. The sums over the Fermi surface are at 300 K, without spin–orbit coupling. The plasma frequency is Drude's, unscreened. All electrons are taken to have one mean free path λ, which isn't calculated. Correlations that make electrons heavier are left out."], "values": {"plasma_frequency_eV": 2.81, "rms_fermi_velocity_1e5_m_per_s": 3.37, "resistivity_times_mean_free_path_1e-16_ohm_m2": 22.4, "lowest_plasma_frequency_eV": 2.22, "highest_plasma_frequency_eV": 3.73, "resistivity_times_mean_free_path_along_best_axis_1e-16_ohm_m2": 12.4, "resistivity_times_mean_free_path_along_worst_axis_1e-16_ohm_m2": 37.5}, "structure": {"cell": {"a": 7.024, "c": 3.43}, "sites": [["Ru", "3j", 0.5389, 0.4611, 0], ["Ru", "3k", 0.1921, 0.8079, 0.5], ["Cu", "1a", 0, 0, 0], ["P", "1c", "1/3", "2/3", 0], ["P", "3k", 0.8176, 0.1824, 0.5]], "relaxed_in": "r²SCAN", "starting_structure": "a calculated one from the Alexandria database"}, "ground_state": {"method": "r²SCAN", "program": "dft", "energy_above_hull_meV_per_atom": 80, "magnetic_order": "none"}, "notes_on_the_results": {"notes": ["The plasma frequency is 2.22 eV in the ab plane and 3.73 along c, with a root mean square of 2.81. On their own k-mesh, these sums have 0.35 states per eV and atom at the Fermi level.", "The resistivity times λ is 37.5 × 10⁻¹⁶ Ω m² in the ab plane and 12.4 along c, with a harmonic mean of 22.4."]}, "run_times": {"this_property": ["r²SCAN single point with band energies (11 atoms, 432 k-points, bands at 64 k-points): 23 s on 4 vCPUs (AMD EPYC).", "r²SCAN single point with band energies, 4 runs (11 atoms, 432 k-points): from 11 s (bands at 140 k-points) to 23 s (bands at 320 k-points) on 16 vCPUs (AMD EPYC), summing to 75 s.", "BoltzTraP2, band interpolation and Boltzmann transport, 3 runs (11 atoms, 6 bands): from 4 s (64 irreducible k-points) to 4 s (294 irreducible k-points) on 4 vCPUs (AMD EPYC), summing to 12 s.", "Together these used 22 vCPU-minutes."]}}